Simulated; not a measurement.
{"formula": "BaTiO3", "space_group": "P6_3/mmc", "property": "Raman spectrum", "method": {"name": "harmonic modes at Γ, from force constants, Born charges and Raman tensors by perturbation theory in r²SCAN, with Placzek's formula for a powder's areas at 532 nm and 300 K, off resonance", "program": "The DFT code, with our own scripts for the modes, their symmetries and their areas", "known_error": "In our tests on 40 insulators, half of 110 measured Raman lines were met within 1.4%, and nine in ten within 7%; none of those crystals had an imaginary mode at Γ."}, "notes": ["Strongest means of largest area. Widths aren't calculated, and a narrow line may stand taller.", "Only a few kinds of bond are examined in naming a mode's motion, so it may also stretch others.", "The remaining notes are on the crystal's structure and ground state.", "The crystal lies 8 meV per atom above another structure of this formula, a measured one (COD 9016624) in space group R3m.", "A real form can lie above another if it is made at high pressure or temperature. DFT can also misrank two forms, as r²SCAN puts rutile above anatase, and hcp Co above bcc.", "The gap in r²SCAN is typically 20 to 30% too narrow, by our tests."], "caution": "Some of these results are doubtful; see the notes after them.", "structure": {"cell": {"a": 5.727, "c": 13.954}, "sites": [["Ba", "2b", 0, 0, 0.25], ["Ba", "4f", "1/3", "2/3", 0.097], ["Ti", "2a", 0, 0, 0], ["Ti", "4f", "1/3", "2/3", 0.6537], ["O", "6h", 0.5179, 0.0358, 0.25], ["O", "12k", 0.1652, 0.3304, 0.5806]], "relaxed_in": "r²SCAN", "starting_structure": "a measured one from the Crystallography Open Database"}, "values": {"lines_allowed_by_symmetry": 19, "strongest_line_cm-1": null, "strongest_line_percent_of_area": null, "strongest_line_efficiency_1e-9_per_cm_per_sr": null, "total_efficiency_1e-9_per_cm_per_sr": null, "lines": [{"frequency_cm-1": 74, "symmetry": "E2g", "area_percent_of_strongest": null, "kinetic_energy_and_motion": "Ba 84%"}, {"frequency_cm-1": 100, "symmetry": "E1g", "area_percent_of_strongest": null, "kinetic_energy_and_motion": "Ba 85%"}, {"frequency_cm-1": 103, "symmetry": "A1g", "area_percent_of_strongest": null, "kinetic_energy_and_motion": "Ba 99%"}, {"frequency_cm-1": 125, "symmetry": "E2g", "area_percent_of_strongest": null, "kinetic_energy_and_motion": "Ba 99%"}, {"frequency_cm-1": 142, "symmetry": "E1g", "area_percent_of_strongest": null, "kinetic_energy_and_motion": "O 96%"}, {"frequency_cm-1": 173, "symmetry": "E2g", "area_percent_of_strongest": null, "kinetic_energy_and_motion": "O 80%"}, {"frequency_cm-1": 201, "symmetry": "E1g", "area_percent_of_strongest": null, "kinetic_energy_and_motion": "Ti 78%; stretches Ti–O"}, {"frequency_cm-1": 220, "symmetry": "E2g", "area_percent_of_strongest": null, "kinetic_energy_and_motion": "O 80%, Ti 16%"}, {"frequency_cm-1": 371, "symmetry": "E2g", "area_percent_of_strongest": null, "kinetic_energy_and_motion": "Ti 50%, O 49%; stretches Ti–O"}, {"frequency_cm-1": 373, "symmetry": "E1g", "area_percent_of_strongest": null, "kinetic_energy_and_motion": "O 97%"}, {"frequency_cm-1": 385, "symmetry": "A1g", "area_percent_of_strongest": null, "kinetic_energy_and_motion": "O 66%, Ti 34%"}, {"frequency_cm-1": 391, "symmetry": "E2g", "area_percent_of_strongest": null, "kinetic_energy_and_motion": "O 99%"}, {"frequency_cm-1": 410, "symmetry": "E1g", "area_percent_of_strongest": null, "kinetic_energy_and_motion": "O 98%; stretches Ti–O"}, {"frequency_cm-1": 436, "symmetry": "E1g", "area_percent_of_strongest": null, "kinetic_energy_and_motion": "O 97%; stretches Ti–O"}, {"frequency_cm-1": 453, "symmetry": "E2g", "area_percent_of_strongest": null, "kinetic_energy_and_motion": "O 88%; stretches Ti–O"}, {"frequency_cm-1": 478, "symmetry": "A1g", "area_percent_of_strongest": null, "kinetic_energy_and_motion": "Ti 55%, O 44%"}, {"frequency_cm-1": 478, "symmetry": "E2g", "area_percent_of_strongest": null, "kinetic_energy_and_motion": "O 94%; stretches Ti–O"}, {"frequency_cm-1": 624, "symmetry": "A1g", "area_percent_of_strongest": null, "kinetic_energy_and_motion": "O 94%; stretches Ti–O"}, {"frequency_cm-1": 776, "symmetry": "A1g", "area_percent_of_strongest": null, "kinetic_energy_and_motion": "O 96%; stretches Ti–O"}], "optical_modes_by_where_symmetry_allows_them": {"Raman": "5A1g + 6E1g + 8E2g", "infrared": "6A2u + 8E1u", "neither Raman nor infrared": "A1u + 2A2g + 6B1g + 2B1u + B2g + 6B2u + 7E2u"}, "mean_electronic_permittivity": 5.45}, "measured": ["Measured on BaTiO3 (P4mm): electronic permittivity 5.8 (from n squared).", "Measured on BaTiO3 (P4mm): electronic permittivity 5.4."], "ground_state": {"method": "r²SCAN", "program": "dft", "energy_above_hull_meV_per_atom": 8, "magnetic_order": "none"}, "notes_on_the_results": {"notes": ["By the unsettled areas, the line of largest area, at 624 cm⁻¹ and of symmetry A1g, has an efficiency of 349 × 10⁻⁹ per cm and steradian, and 26% of the area of all the lines. Together, they have 1352 × 10⁻⁹ per cm and steradian.", "The line at 201 cm⁻¹ is 97% as strong as the strongest, so a small error could make them change places.", "No strongest line or area counts as a value, since the structure is unstable as calculated.", "In the vibration at 624 cm⁻¹, with the largest move of an atom taken as 0.1 Å, the first-order changes of length include −0.02 to +0.09 Å for Ti–O (1.95 to 2.00 Å long, and changing most at 2.00) and −0.06 to 0.00 Å for Ba–O (2.81 to 2.99 Å long, and changing most at 2.81).", "For the three strongest lines by the unsettled areas, the sites with at least 15% of the kinetic energy are: O1 (91%) in the A1g line at 624 cm⁻¹; Ti2 (78%) in the E1g line at 201 cm⁻¹; O2 (83%) in the E1g line at 142 cm⁻¹. An element's sites are numbered in the structure's order.", "With a least direct gap of only 2.24 eV in r²SCAN, the Raman strengths are rough, and in our test a gap of 1.2 eV gave ZnO the wrong strongest line. They grow fast as a gap narrows, so any error in the gap shows in them, and a laser of 2.33 eV that is near the real gap, or above it, gives other strengths, by resonance.", "An imaginary frequency means that in r²SCAN the crystal would distort along that vibration. Moving the atoms along the vibration at 123i cm⁻¹ would lower the space group to P6_3mc.", "An imaginary mode, A2u at 123i cm⁻¹, isn't Raman-active, and so isn't among the lines.", "Its harmonic spectrum, by frozen waves, has a mode of 123i cm⁻¹ at Γ, so the crystal may distort at 0 K, and all of this is for the undistorted structure."]}, "run_times": {"this_property": ["r²SCAN DFPT Γ-point phonons, permittivity and Born charges with their ground state (30 atoms, 50 k-points, further k-points of its own for the field's response): 1.8 min on 16 vCPUs (AMD EPYC).", "r²SCAN DFPT Raman tensors and χ⁽²⁾ with their ground state (30 atoms, 32 k-points, further k-points of its own for the field's response): 4.3 min on 16 vCPUs (AMD EPYC).", "Together these used 96 vCPU-minutes."]}}